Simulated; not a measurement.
{"formula": "Nd2CuO4", "space_group": "I4/mmm", "property": "magnetic ground state among collinear orders", "method": {"name": "r²SCAN", "program": "our DFT code", "known_error": "On insulators without a U in our tests, it told rightly whether a magnet has a net moment or is an antiferromagnet in 124 of 135, missed measured ordered moments by 0.4 μB on average, and gave an order to 9 of 22 that really have none. Its competing phases and elements may have used one too. Put on one zero, their energies agreed within 0.13 meV per atom in nine of ten, but about one magnetic run in fifty ended in another state."}, "notes": ["The moments are spins alone, and a site's is that within a sphere whose radius is about 0.4 of its atom's shortest bond.", "Nd is calculated as trivalent, with its 4f electrons held in the core, so their moment and levels are left out. Its PAW file is pslibrary's, regenerated with an added f projector that was set by agreement with VASP."], "caution": "Some of these results are doubtful; see the notes after them.", "structure": {"cell": {"a": 3.949, "c": 12.267}, "sites": [["Nd", "4e", 0, 0, 0.351], ["Cu", "2a", 0, 0, 0], ["O", "4c", 0, 0.5, 0], ["O", "4d", 0, 0.5, 0.25]], "relaxed_in": "r²SCAN", "starting_structure": "a measured one from the Crystallography Open Database"}, "values": {"magnetic_order_without_4f_moments": "antiferromagnetic", "kind_of_order_is_decided_in_this_method": true, "net_moment_without_4f_moments_μB_per_formula_unit": 0.0, "site_moments_without_4f_moments_μB": {"Cu": [0.48, -0.48]}, "list_of_orders": [{"order": "the ground state's order (spins opposed in all of the Cu–Cu pairs at 3.95 Å)", "energy_meV_per_magnetic_atom": -40}, {"order": "no moments", "energy_meV_per_magnetic_atom": 0}]}, "measured": ["The measured magnetic order of its Cu atoms is antiferromagnetic, in a noncollinear pattern, at 5 K, by neutron diffraction, on a single crystal (Matsuura et al., arXiv:cond-mat/0308236, 2003).", "The measured ordered moment of its Cu atoms is 0.46 μB, at a low temperature, by neutron scattering (quoted by Tranquada, arXiv:cond-mat/0512115, 2005).", "The measured ordered moment of its Nd atoms is about 1.3 μB, at 0.4 K, by neutron scattering, on a single crystal (from a paper on the web site osti.gov). The calculation holds the 4f electrons of Nd in the core, and so leaves out their moments.", "A real order can be non-collinear, or repeat over a longer distance than any of the few arrangements that are calculated.", "An ordered moment that is measured by neutrons includes the orbital part, and in an antiferromagnet is lowered by zero-point fluctuations of the spins, while a calculated one is the spin within a sphere."], "ground_state": {"method": "r²SCAN", "program": "our DFT code", "energy_above_hull_meV_per_atom": 0}, "notes_on_the_results": {"notes": ["By their coarse meshes of k-points, the list's energies can be several meV off.", "Learned potentials relaxed some other structures of this formula and put them higher, and DFT didn't calculate them, so one may still be lower.", "Spins are opposed in all of the Cu–Cu pairs at 3.95 Å and in none at 5.58 Å. The spins form alternating (110) layers, 2.8 Å apart. The pairs that O bridges at over 140° are Cu–O–Cu at 3.95 Å (180°), all opposed.", "This is the lowest state found from seven collinear starts. The list's distances and energies, per Cu, are from rougher runs with fewer k-points, on the structure relaxed from parallel spins. With the two compared states relaxed and with the full k-points, this state lies 44 meV per Cu below the state without moments. In the list, the state at 0 is a metal.", "Without a U, the gap in r²SCAN of a compound with moments on an open d shell can be several times too narrow."]}}